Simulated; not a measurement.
{"formula": "Tl2TeSe4", "space_group": "C2/m", "property": "Bader charges", "method": {"name": "r²SCAN+rVV10, with Bader's analysis of the density", "program": "our DFT code", "known_error": "In our tests on over 100 crystals, our DFT code's and VASP's mean charges of an element differed by 0.01 e in the median, and by about 0.3 e at most, in perchlorates, where our DFT code's match a calculation with all the electrons."}, "notes": ["A Bader charge is not an oxidation state: in a salt it's usually smaller, and in an alloy it also counts how the atoms share the space.", "Our own script averages the atoms' charges, and gives any maximum of the density on a bond between two like atoms of a non-metal or metalloid to those atoms.", "The values leave out spin–orbit coupling."], "caution": "The crystal's structure or ground state is in some doubt; see the notes after the results.", "values": {"mean_charges_e": {"Tl": 0.57, "Te": 0.39, "Se": -0.38}, "mean_basin_volumes_Å3": {"Tl": 29.7, "Te": 30.7, "Se": 28.5}}, "structure": {"cell": {"a": 10.645, "b": 8.373, "c": 5.107, "beta": 116.37}, "sites": [["Tl", "4i", 0.3211, 0, 0.6681], ["Te", "2a", 0, 0, 0], ["Se", "8j", 0.0924, 0.2417, 0.7423]], "relaxed_in": "r²SCAN+rVV10", "starting_structure": "a calculated one, made by putting other elements into a structure from the Materials Project or the Crystallography Open Database and relaxing it with the learned potential PET-OMat"}, "ground_state": {"method": "r²SCAN+rVV10", "program": "our DFT code", "energy_above_hull_meV_per_atom": 13, "magnetic_order": "none"}, "notes_on_the_results": {"notes": ["The remaining notes are on the crystal's structure and ground state.", "Learned potentials relaxed some other structures of this formula and put them higher, and DFT didn't calculate them, so one may still be lower.", "In r²SCAN+rVV10, a gap as narrow as this crystal's is often half the real one, or less."]}, "run_times": {"this_property": ["Our DFT code, r²SCAN+rVV10 single point with Bader charges (7 atoms, 196 k-points): 30 s on 4 vCPUs (Intel Xeon)."]}}